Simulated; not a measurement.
{"formula": "GdAlO3", "space_group": "Pnma", "property": "the electronic and static permittivities, Born charges and optical vibrations at Γ", "method": {"name": "the dielectric response, starting from the crystal as relaxed in revPBE+D3", "program": "our DFT code", "run_in": "revPBE+D3", "as_run": ["Our DFT code calculated the response to a field and the vibrations at Γ by perturbation theory in revPBE+D3, for the relaxed crystal, in its magnetic order."], "by_quantity": ["birefringence: revPBE+D3, of the electrons alone, at long wavelengths; in size", "refractive index: revPBE+D3, of the electrons alone, at long wavelengths"], "in_general": "Perturbation theory gives the electronic permittivity and, except in most magnets, the Born charges. Where it can't take the ground state's functional, another stands in. Harmonic vibrations give the ions' part. Against measurements, r²SCAN's electronic permittivity was typically 5% off (HSE06's 2%), at worst 31% high or 66% low, and the top frequency 3%. Across 120 crystals, r²SCAN's static permittivity was typically 4% off below 20, and 21% above. Our DFT code gives the electrons' response and force constants. A repeat uses VASP. Our own scripts take slopes where runs give only forces or Berry phases, impose symmetry and sum rules, find the modes, and apply Gonze and Lee's formulas."}, "notes": ["Our DFT code calculated the response to a field and the vibrations at Γ by perturbation theory in revPBE+D3, for the relaxed crystal, in its magnetic order."], "values": {"electronic_permittivity": 4.51, "static_permittivity": 19.9, "refractive_index": 2.123, "birefringence": 0.033, "lowest_optical_vibration_at_Γ_in_cm⁻¹": 95, "highest_vibration_at_Γ_without_the_longitudinal_shift_in_cm⁻¹": 735, "highest_vibration_at_Γ_with_the_longitudinal_shift_in_cm⁻¹": 735}, "structure": {"cell": {"a": 5.314, "b": 7.448, "c": 5.247}, "sites": [["Gd", "4c", 0.0411, 0.25, 0.4908], ["Al", "4a", 0, 0, 0], ["O", "4c", 0.4845, 0.25, 0.5763], ["O", "8d", 0.213, 0.5404, 0.7133]], "relaxed_in": "revPBE+D3", "starting_structure": "a measured one from the Crystallography Open Database"}, "notes_on_the_results": {"notes": ["Electronic permittivity ε∞, with the ions held: 4.50 along a, 4.44 along b and 4.58 along c, with a mean of 4.51. Well below the gap and above the vibrations, the mean gives a refractive index of 2.123, and the birefringence is 0.033.", "Born charges in e, as means over directions: Gd +4.14, Al +2.98, O1 −2.38 (principal values −2.66, −2.36 and −2.11), O2 −2.37.", "Static permittivity, with the ions free and the cell held: 20.4 along a, 19.1 along b and 20.1 along c, with a mean of 19.9. Of the 15.4 that the ions add to the mean, 3.28 comes from the vibration at 204 cm⁻¹ (kinetic energy 50% O, 31% Gd and 19% Al), 3.25 from that at 201 cm⁻¹ (48% O, 34% Gd and 18% Al) and 3.23 from that at 198 cm⁻¹ (53% O, 30% Gd and 17% Al). The lowest vibration that adds 0.1 or more is at 127 cm⁻¹ (90% Gd), and adds 0.31. The polar vibrations' mean frequency, weighted by what each adds and taken over inverse squares, is 230 cm⁻¹.", "Optical vibrations at Γ, without the longitudinal shift, run from 95 to 735 cm⁻¹, and number 57. The lowest one's kinetic energy is 96% Gd, and the highest one's 100% O. With the field that a long polar wave brings, the polar vibrations reach 730 cm⁻¹ at most, so the highest frequency is still the 735 of one that isn't polar."]}, "run_times": {"this_calculation": ["Our DFT code, revPBE+D3 DFPT Γ-point phonons, permittivity and Born charges with their ground state (20 atoms, 54 k-points, 96-point k-mesh for the field's response in a reduced basis, spin-polarised): 7.4 min on 16 vCPUs (Intel Xeon)."]}}